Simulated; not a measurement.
{"formula": "Sr2Cu4Ge3Si", "space_group": "P-4m2", "property": "electric field gradients and quadrupole couplings", "method": {"name": "r²SCAN", "program": "dft", "known_error": "In our tests on 74 crystals, 83 quadrupole couplings of various elements lay typically 10% from the measured ones, and within 25% four times in five, though small ones can be far off."}, "notes": ["The gradients are for atoms at rest. Vzz is the tensor's principal value of largest size. A coupling is the size of eQVzz/h, for the isotope's tabulated quadrupole moment Q (Stone, IAEA, INDC(NDS)-0833, 2021). A site's number counts its element's sites in the structure's order."], "caution": "Some of these results are doubtful; see the notes after them.", "values": {"sites": {"Sr": {"Vzz_1e21_V_per_m2": 1.95, "asymmetry": 0.17, "isotope": "87Sr", "quadrupole_coupling_size_MHz": 14.4, "highest_NQR_line_MHz": 2.39}, "Cu1": {"Vzz_1e21_V_per_m2": 0.04}, "Cu2": {"Vzz_1e21_V_per_m2": 0.1, "asymmetry": 0.0, "Vzz_axis": "along c", "isotope": "63Cu", "quadrupole_coupling_size_MHz": 0.532, "highest_NQR_line_MHz": 0.266}, "Cu3": {"Vzz_1e21_V_per_m2": -0.53, "asymmetry": 0.99, "isotope": "63Cu", "quadrupole_coupling_size_MHz": 2.79, "highest_NQR_line_MHz": 1.61}, "Ge1": {"Vzz_1e21_V_per_m2": -11.8, "asymmetry": 0.0, "isotope": "73Ge", "quadrupole_coupling_size_MHz": 56.0, "highest_NQR_line_MHz": 9.33}, "Ge2": {"Vzz_1e21_V_per_m2": 2.68, "asymmetry": 0.05, "isotope": "73Ge", "quadrupole_coupling_size_MHz": 12.7, "highest_NQR_line_MHz": 2.12}, "Si": {"Vzz_1e21_V_per_m2": -4.41, "asymmetry": 0.0}}}, "structure": {"cell": {"a": 4.214, "c": 10.182}, "sites": [["Sr", "2g", 0, 0.5, 0.2481], ["Cu", "1a", 0, 0, 0], ["Cu", "1b", 0.5, 0.5, 0], ["Cu", "2g", 0, 0.5, 0.6252], ["Ge", "1c", 0.5, 0.5, 0.5], ["Ge", "2g", 0, 0.5, 0.8735], ["Si", "1d", 0, 0, 0.5]], "relaxed_in": "r²SCAN", "starting_structure": "a calculated one from the Alexandria database"}, "ground_state": {"method": "r²SCAN", "program": "dft", "energy_above_hull_meV_per_atom": 74, "magnetic_order": "none"}, "notes_on_the_results": {"notes": ["At Cu1, a coarser mesh of k-points changes the gradient by 45%.", "At Cu2, a coarser mesh of k-points changes the gradient by 24%.", "By Löwdin's projections, Cu1's d orbitals hold 9.69 electrons, and dxy + dx²−y² − (dxz + dyz)/2 − dz² is 0.00, with z along the axis of Vzz; Cu2's d orbitals hold 9.69 electrons, and dxy + dx²−y² − (dxz + dyz)/2 − dz² is 0.00, with z along the axis of Vzz; Cu3's d orbitals hold 9.67 electrons, and dxy + dx²−y² − (dxz + dyz)/2 − dz² is −0.02, with z along the axis of Vzz. These counts move charge from anions to cations, so they compare only between sites with like neighbours, and to about 0.03 electron. A positive imbalance makes Vzz more positive, but uneven p orbitals, which aren't counted, often outweigh it.", "At Sr, Ge1, Ge2 and Si, a coarser mesh of k-points may change the gradient by up to a quarter, or by 0.04 × 10²¹ V/m² where it is small.", "At Cu1 the asymmetry comes out as 0.00, with Vzz along c, and 63Cu's coupling and highest NQR line as 0.206 and 0.103 MHz. Only Vzz is given as a value, and it shows only that the gradient is near zero, since in a metal so small a one may be mostly the k-mesh's noise.", "Where the asymmetry is near 1, Vzz's sign and axis say little."]}, "run_times": {"this_property": ["r²SCAN single point with electric field gradients (10 atoms, 2,250 k-points): 38 s on 16 vCPUs (AMD EPYC).", "r²SCAN single point with electric field gradients (10 atoms, 1,024 k-points): 67 s on 4 vCPUs (AMD EPYC).", "r²SCAN single point (10 atoms, 486 k-points): 45 s on 4 vCPUs (AMD EPYC).", "Together these used 18 vCPU-minutes."]}}